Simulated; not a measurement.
{"formula": "ZrI3", "space_group": "Pmmn", "property": "relaxed structure and ground state", "method": {"name": "PBE", "program": "dft", "in_general": "The crystal is relaxed with density functional theory in a plane-wave PAW code, using PBE, a GGA functional, with spin. DFT starts from a learned potential's guess (PET-MAD or PET-OMat) where that lies near the starting structure, and from the starting structure too where the guess goes far. A few collinear magnetic orders are tried wherever a moment survives, and the relaxation keeps the starting symmetry unless such an order lowers it. All this is at 0 K, for perfectly ordered crystals, without zero-point energy, spin–orbit coupling, a Hubbard U or long-range dispersion forces.", "caveats": ["Spin–orbit coupling, which is left out, may narrow or close this gap. In our tests on 207 iodides, pooled over methods from PBE and r²SCAN to hybrids and G₀W₀, it took 0.2 eV off the gap in the median, and up to 0.5.", "An early structure has it in P6₃/mcm. This is the later one, in Pmmn, with Zr in pairs."]}, "values": {"volume_Å3_per_atom": 48.33, "density_g_per_cm3": 4.05, "formation_energy_eV_per_atom": -0.98, "band_gap_eV": 0.17, "least_direct_gap_eV": 0.2, "magnetic_order": "none"}, "structure": {"origin_choice": 2, "cell": {"a": 6.681, "b": 14.124, "c": 8.194}, "sites": [["Zr", "4f", 0.0159, 0.25, 0.2492], ["I", "2a", 0.25, 0.25, 0.9522], ["I", "2b", 0.25, 0.75, 0.4622], ["I", "4e", 0.25, 0.1008, 0.398], ["I", "4e", 0.25, 0.605, 0.8947]], "relaxed_in": "PBE", "starting_structure": "a calculated one from the Materials Project", "before_relaxation": {"space_group": "Pmmn", "origin_choice": 2, "cell": {"a": 6.68, "b": 13.194, "c": 7.6}, "sites": [["Zr", "4f", 0.0178, 0.25, 0.2469], ["I", "2a", 0.25, 0.25, 0.9266], ["I", "2b", 0.25, 0.75, 0.4424], ["I", "4e", 0.25, 0.0904, 0.4076], ["I", "4e", 0.25, 0.595, 0.9081]]}}, "notes_on_the_results": {"notes": ["Relaxed ZrI₃: space group Pmmn, 16 atoms in the primitive cell, 48.33 Å³ per atom, 4.05 g/cm³", "Neighbours: Zr has 6 I (3 at 2.89 and 3 at 2.96 Å) and 2 Zr at 3.13 and 3.55 Å [ZrI₆ octahedron]. I1 has 2 Zr at 2.89 Å (65° apart). I2 has 2 Zr at 2.96 Å (74° apart). I3 has 2 Zr at 2.89 Å (65° apart). I4 has 2 Zr at 2.96 Å (74° apart).", "The strongest bonds, judged by their lengths, form chains, and the shortest contact between those is I–I at 4.70 Å.", "Formation energy: −0.980 eV per atom, from hcp Zr (space group P6_3/mmc) and solid I₂ (space group Cmce).", "Magnetism: no moments. No lower state came from starting with parallel or opposed spins.", "Band gap (PBE): 0.17 eV, indirect, from the zone-boundary point k = (0.5, 0.5, 0.5) to Γ. The least direct gap is 0.20 eV, at the zone-boundary point k = (0.5, 0.5, 0.5). Spin–orbit coupling, which is left out, may narrow or close this gap. In our tests on 207 iodides, pooled over methods from PBE and r²SCAN to hybrids and G₀W₀, it took 0.2 eV off the gap in the median, and up to 0.5. Here k is in the reciprocal axes of the conventional cell."]}, "run_times": {"this_calculation": ["The learned potential PET-MAD, first guess at the structure, which DFT may not use (16 atoms): 13 s on 4 vCPUs (AMD EPYC).", "PBE single point, 5 runs (16 atoms): from 7 s (18 k-points, light settings) to 21 s (18 k-points, spin-polarised, light settings) on 4 vCPUs (AMD EPYC), summing to 76 s.", "PBE relaxation, 2 runs (16 atoms): 15 s (48 k-points, 2 steps) and 19 s (36 k-points, 9 steps) on 16 vCPUs (AMD EPYC).", "PBE relaxation (16 atoms, 24 k-points, 5 steps): 30 s on 4 vCPUs (AMD EPYC).", "PBE single point with band energies (16 atoms, 36 k-points, bands at 67 k-points): 17 s on 16 vCPUs (AMD EPYC).", "PBE single point with band energies (16 atoms, 36 k-points, bands at 20 k-points): 19 s on 4 vCPUs (AMD EPYC).", "Together these used 23 vCPU-minutes."]}}